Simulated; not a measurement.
{"formula": "Eu2VO4(SO4)", "space_group": "I-4m2", "property": "magnetic moments under pressure", "method": {"name": "r²SCAN, from cells of slightly less and more volume with the shape and atoms relaxed, at 0 K", "program": "dft", "known_error": "In our tests of r²SCAN on three strongly magnetic metals, the net moment's fall with pressure was within 12% of the measured one in two of them, but three times too small in YFe₂, and in 29 crystals whose d ln m/d ln V was 1 or more, another meta-GGA found no magnetic order in half, and typically differed by a factor of two in the rest."}, "notes": ["The remaining notes are on the crystal's structure and ground state.", "r²SCAN can make the volume of a compound of divalent Eu 5% too small. It also binds trivalent Eu too weakly, by about 0.6 eV for each Eu atom beyond its usual error, in our test against measurement.", "r²SCAN can choose the wrong magnetic order in a metal."], "caution": "Some of these results are doubtful; see the notes after them.", "structure": {"cell": {"a": 7.283, "c": 6.338}, "sites": [["Eu", "2a", 0, 0, 0], ["Eu", "2c", 0, 0.5, 0.25], ["V", "2b", 0, 0, 0.5], ["S", "2d", 0, 0.5, 0.75], ["O", "8i", 0.1817, 0, 0.6715], ["O", "8i", 0.3374, 0, 0.1096]], "relaxed_in": "r²SCAN", "starting_structure": "a calculated one, made by putting other elements into a structure from the Materials Project or the Crystallography Open Database and relaxing it with the learned potential PET-OMat"}, "values": {"log_moment_slope_with_log_volume": 0.02, "hydrostatic_bulk_modulus_GPa": 94.4}, "ground_state": {"method": "r²SCAN", "program": "dft", "energy_above_hull_meV_per_atom": 0, "magnetic_order": "antiferromagnetic"}, "notes_on_the_results": {"notes": ["Those differ slightly, which adds to the error of any difference between the runs, and can by itself fail a check.", "With 2% less and more volume (steps of 0.02 in ln V), and the shape and atoms relaxed, in the same magnetic order, the pressure changes by +2.01 and −1.77 GPa, which is a bulk modulus of 94.4 GPa. Each 1% of volume changes a by 0.42% and c by 0.17%.", "The integral of the spin density's size, which is 1.10 μB per atom, changes by −0.04% when squeezed and by +0.04% when stretched, so d ln m/d ln V is 0.02.", "The remaining notes are on the crystal's structure and ground state.", "Its Eu has a moment of about 6 μB, which marks it as trivalent, or nearly so. The real trivalent ion has no moment in its ground state, since its orbital moment, which is left out here, cancels its spin. r²SCAN also puts its one empty majority-spin 4f level at or just above the Fermi level, which closes any real gap or makes it far too narrow.", "The ground state's Fermi level lies less than 0.1 eV above a gap of about 0.3 eV, with 2 electrons between them for every 24 atoms, and less than 0.1 eV below a gap of about 1.4 eV, with 2 holes between them for every 24 atoms. r²SCAN puts europium's filled 4f states too high, which often closes a gap. In that functional the crystal's electrons nearly fill whole bands, so the real one may well be a semiconductor."]}, "run_times": {"this_property": ["r²SCAN relaxation in a fixed cell, 8 runs (24 atoms, 256 k-points, spin-polarised): from 4.2 min (4 steps) to 8.3 min (5 steps) on 16 vCPUs (Intel Xeon), summing to 52 min.", "r²SCAN relaxation in a fixed cell, with its SCF unconverged (24 atoms, 256 k-points, spin-polarised): 19 min on 16 vCPUs (Intel Xeon).", "r²SCAN relaxation in a fixed cell (24 atoms, 256 k-points, spin-polarised, 8 steps): 56 min on 32 vCPUs (Intel Xeon).", "Together these used 49 vCPU-hours."]}}